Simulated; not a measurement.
{"title": "A matched pair for the selective deposition of Ru: Ru(EtCp)(dmpd), with no inhibitor, on oxidised Ru and on SiO₂", "precursor": "Ru(EtCp)(dmpd) [(2,4-dimethylpentadienyl)(ethylcyclopentadienyl)ruthenium]", "co-reactant": "H₂ [hydrogen]", "series": ["Selective deposition: Ru(EtCp)(dmpd) [(2,4-dimethylpentadienyl)(ethylcyclopentadienyl)ruthenium], with no inhibitor, on two surfaces. The first is each member in turn, and the second is amorphous SiO₂ with 4.1 OH per nm²", "Selective deposition: each precursor, with no inhibitor, on two surfaces. The first is a disordered RuO₂ layer on Ru(0001), with 3.8 OH per nm² (a model of ruthenium's native oxide), and the second is amorphous SiO₂ with 4.1 OH per nm²"], "method": "Plane-wave PAW DFT, on periodic slabs. Learned potentials quenched any glass and proposed the poses and paths, and r²SCAN+rVV10 refined the lowest, so it gives the structures, bond lengths and charges. The other functionals' energies are single points on those structures, with hybrids only where the slab has a gap. A lower pose or path may exist, and only a few sorts of first reaction were searched.", "known_errors": "Such calculations failed our test of whether they predict a measured selectivity. A kinetic rule, which we fixed beforehand, turned their energies into a call of growth on one surface, on the other, or with no selectivity. It was right for 22 of 50 published cases (44%), where always saying “no selectivity” is right for 25. Of the 25 selective cases it got 6 and had 3 backwards, and it called 9 of the other 25 selective. Where all the functionals agreed it was right for 19 of 38. On 24 further cases it got 11, as does that same guess. This tests the slabs, the energies and that rule together, and says nothing of any one energy's accuracy. The simpler comparisons of rates that are given here weren't tested themselves, and neither they nor the methods' agreement should be read as a forecast of whether or where a film grows. Each surface is one small, ideal patch, which is taken to stay as it is. A rate is that of the most reactive site that was found, however scarce, so a face with few such sites can seem as reactive as one with many. Steps, grain boundaries, dirt, later reactions, the precursor's decomposition in the gas and the growth of nuclei are left out, so a ratio of first steps' rates isn't a film's selectivity. This method's transition states missed our check against measurements: r²SCAN+rVV10 put 18 of 19, mostly of small molecules on silicon and metals, lower against the gas than experiments do, and was off by 0.38 eV on average (76% of their mean size, or 3.7 decades in a rate at 250 °C), and rev-vdW-DF2 by 0.30 eV (59%). A second check judged r²SCAN+rVV10's mean errors by pass marks that we fixed beforehand. Its measurements are mostly of small molecules, and its desorptions mostly of weakly bound ones, near 200 K. The 55 free-energy barriers to desorption from metals were 22% off, mostly too high, which passes, but is no better than guessing one value for all (rev-vdW-DF2 was 30% off, mostly too low, and misses). Without Au and Ag r²SCAN+rVV10's error is 32%, which would miss. The 31 on bare oxides and graphite were 18% off, which passes (rev-vdW-DF2 was 29% off, and misses). The 20 prefactors of desorption were 1.5 decades off, mostly too high, which only just passes, but is no better than guessing one value for all. The 16 free-energy barriers to a first reaction on metals were 26% off, mostly too low, which misses (rev-vdW-DF2 was 26% off, mostly too low, and misses). The 14 free-energy barriers to a layer's decomposition on metals were 51% off, mostly too high, which misses, and is no better than guessing one value for all (rev-vdW-DF2 was 50% off, and misses). The worst was four times too high, in a perfect layer that left its fragments no free site, and 3 more layers gave no value. The 10 chances that a precursor reacts at a collision were 4.2 decades off, too high in 8, which misses, and is no better than guessing one value for all (rev-vdW-DF2 was 4.0 decades off, too high in 8, and misses). About half of those references are our estimates from the dose that saturates a face, whereas the calculation is for its best site. The 12 chances that H₂ or CH₄ reacts at a collision with a metal were 1.6 decades off, too high in 12, which passes (rev-vdW-DF2 was 1.0 decades off, too high in 10, and passes). The 43 full layers' densities were 27% off, which misses. On metals the outcome was right for 42 of 43 molecules that react on heating, and 18 of 27 that leave whole, which misses. Another 5 of its slowest cases hadn't ended. No rate was checked for a precursor of Mo, Ru or Hf, on a native oxide, or for any precursor on a layer. The SiO₂ slab isn't in its lowest form. The values here count from the slab as it was prepared, unless they say otherwise.", "definitions": "Energies are electronic ones, in eV, with no zero-point term. A binding energy, a top and a reaction energy count from the surface and the molecule apart, and are negative where they lie lower. A reaction's top is its highest saddle, or what stands in for one, and its products may lie higher still. Its barrier is that top above the whole molecule's bound state, as it's given. No barrier was searched between that state and the gas or a path's start, so the desorption barrier is taken as the binding's size. A reaction's values are those of the site where its path was followed, and its product may lie lower at another. A table of the fastest reaction's rates takes each method's own fastest at each temperature. A star marks what is bound to the surface, and ·H a molecule or ligand that has taken up a hydrogen.", "rates": {"about": "Rates are by transition-state theory, from each named method's energies on r²SCAN+rVV10's structures, with a value for each temperature. The spread is the range of the methods' logarithms. rev-vdW-DF2 and optB88-vdW are close kin, so their agreement shows little. Gases are ideal, with their translation, rigid rotation, symmetry number and spin. Calculated vibrations are r²SCAN+rVV10's harmonic ones, of the whole molecule and of the surface's light atoms that it engages. A small imaginary one counts as real, and any under 50 cm⁻¹ is raised to that. Estimated vibrations come from a rule of ours, which turns a gas's rigid motions into soft vibrations and is fitted to calculated ones, so their prefactors are only typical ones. On 919 calculated states, most of them outside that fit, it misses the free energy's thermal part by 12% on average (about 13-fold in a rate at 280 °C), and by far more with bulky ligands, so it's shifted to match a like calculated state where there is one. Where H₂ meets a precursor's fragment, the estimate for a top or an added product is instead the median of the like calculated ones, which misses those by 7% on average. Every site is taken to cover 0.2 nm², to match the calculated one, to ignore its neighbours and to trap each molecule that strikes it while it's empty. Desorption follows from that by detailed balance. “At once” marks a constant over kT/h, about 10¹³ s⁻¹, where this theory fails and no spread is given. A reaction's rate is how fast an unreacted site is converted for good, if that were its only reaction. A product can fall back until its by-product leaves, or until a further step uses it up, which is assumed to take a second. Only the time that a site spends unreacted is counted, so a rate can exceed that step's. The rate includes the wait for a molecule, so it can't exceed the collisions, and methods that all reach that limit may still differ on the barrier. Tunnelling, other conformers and a weakly bound molecule's free gliding are left out, so the spread isn't the whole error. These are single steps on an ideal face, and not rates of growth.", "celsius": [150, 250, 350], "pressures_Pa": {"precursor": 10, "co-reactant": 100}}, "surfaces": {"oxidised Ru": {"is": "a disordered RuO₂ layer on Ru(0001), with 3.8 OH per nm² (a model of ruthenium's native oxide)", "note": "This is one patch of 1.6 nm², whose sites differ from each other and from other patches', and it has many forms of much the same energy. Its thickness and oxygen content were set, and not calculated. In r²SCAN+rVV10 some of its Ru have weak moments, which weren't checked against a measurement.", "work_function_eV": {"r²SCAN+rVV10": 5.54}}, "SiO₂": {"is": "amorphous SiO₂ with 4.1 OH per nm²", "note": "This is one patch of 1.5 nm² of one glass, whose sites differ from each other and from other patches'. It has strained small rings, and hollows about 5 Å deep.", "slab's_band_edges_from_the_vacuum_eV": {"r²SCAN+rVV10": {"highest_filled": -8.15, "lowest_empty": -1.93}, "HSE06-D3(BJ)": {"highest_filled": -9.09, "lowest_empty": -1.75}}}}, "co_reactant_on_the_clean_surface": {"oxidised Ru": {"cell": "1.57 nm², 132 atoms before the gas, 1×1 k-points and 540 eV", "whole_molecule": {"shortest_distances_Å": {"its H to the face's Ru": 1.98}, "its_most_stretched_bond": "H–H, by 6%", "bader_charge_of_the_bound_molecule_e": 0.08, "binding_energy_eV": {"r²SCAN+rVV10": -0.27, "rev-vdW-DF2": -0.15, "optB88-vdW": -0.15, "spread": "0.12 eV (44%)"}, "vibrations": "calculated", "desorption": {"log10_rate_constant_per_second": {"r²SCAN+rVV10": ["at once", "at once", "at once"], "rev-vdW-DF2": ["at once", "at once", "at once"], "optB88-vdW": ["at once", "at once", "at once"]}}}, "fastest_reaction_by_r²SCAN+rVV10_at_250_C": {"equation": "OH* + H₂ → H* + H₂O", "sort": "condensation of its H–H with the face's O–H group", "lengths_at_its_top_Å": {"H–H, parting": 0.86, "Ru–H, forming": 1.87}, "barrier_eV": {"r²SCAN+rVV10": 0.54, "rev-vdW-DF2": 0.55, "optB88-vdW": 0.61, "spread": "0.07 eV (13%)"}, "top_eV": {"r²SCAN+rVV10": 0.27, "rev-vdW-DF2": 0.4, "optB88-vdW": 0.46, "spread": "0.19 eV (70%)"}, "reaction_energy_with_the_by_product_in_the_gas_eV": {"r²SCAN+rVV10": 0.39, "rev-vdW-DF2": 0.43, "optB88-vdW": 0.5, "spread": "0.11 eV (28%)"}, "desorption_barrier_of_the_by_product_eV": {"r²SCAN+rVV10": 1.27, "rev-vdW-DF2": 1.13, "optB88-vdW": 1.16, "spread": "0.14 eV (11%)"}, "vibrations": "calculated", "log10_prefactor_per_second_at_250_C": 12.2}, "log10_rate_of_the_fastest_reaction_per_site_per_second": {"r²SCAN+rVV10": [-0.8, 0.0, 0.5], "rev-vdW-DF2": [-2.4, -1.3, -0.6], "optB88-vdW": [-3.0, -1.8, -1.0], "spread": [2.2, 1.8, 1.5]}, "other_reactions": [{"equation": "H₂ → H* + H*", "r²SCAN+rVV10": {"top_eV": -0.2, "reaction_energy_eV": -0.72}, "notes_on_the_results": {"doubts": ["At 250 °C its product mostly falls back."]}}]}}, "co_reactant_on_what_the_precursor_leaves_at_250_C": {"SiO₂": {"the_fragment": "It's the product of O–H* + Ru(EtCp)(dmpd) → O–Ru(EtCp)* + Hdmpd. The fragment is taken as given. By r²SCAN+rVV10 at 250 °C and 10 Pa it forms at 10^-3.0 s⁻¹ for each site. That first reaction has doubts of its own. An atom that is called the face's may be the fragment's.", "whole_molecule": {"shortest_distances_Å": {"its H to the face's Ru": 1.74}, "its_most_stretched_bond": "H–H, by 15%", "bader_charge_of_the_bound_molecule_e": -0.03, "binding_energy_eV": {"r²SCAN+rVV10": -0.43, "rev-vdW-DF2": -0.35, "optB88-vdW": -0.35, "HSE06-D3(BJ)": -0.4, "ωB97M-V": -0.42, "spread": "0.08 eV (19%)"}, "vibrations": "calculated", "desorption": {"log10_prefactor_per_second_at_250_C": 15.3, "log10_rate_constant_per_second": {"r²SCAN+rVV10": [11.4, 12.1, 12.6], "rev-vdW-DF2": [12.3, 12.9, "at once"], "optB88-vdW": [12.3, 12.9, "at once"], "HSE06-D3(BJ)": [11.7, 12.4, 12.8], "ωB97M-V": [11.4, 12.2, 12.7], "spread": [0.9, 0.8, null]}}}, "fastest_reaction_by_r²SCAN+rVV10_at_250_C": {"equation": "Ru(EtCp)* + H₂ → RuH* + EtCpH", "doubts": ["Some of these results are doubtful; see the notes after them."], "sort": "transfer of its hydrogen to the fragment's EtCp", "lengths_at_its_top_Å": {"H–H, parting": 2.65, "H–C, forming": 2.07, "Ru–H, forming": 1.59}, "barrier_eV": {"r²SCAN+rVV10": 1.5, "rev-vdW-DF2": 1.35, "optB88-vdW": 1.42, "HSE06-D3(BJ)": 1.62, "ωB97M-V": 1.79, "spread": "0.44 eV (29%)"}, "top_eV": {"r²SCAN+rVV10": 1.08, "rev-vdW-DF2": 1.01, "optB88-vdW": 1.07, "HSE06-D3(BJ)": 1.22, "ωB97M-V": 1.37, "spread": "0.36 eV (33%)"}, "reaction_energy_with_the_by_product_in_the_gas_eV": {"r²SCAN+rVV10": 3.79, "rev-vdW-DF2": 3.8, "optB88-vdW": 3.93, "HSE06-D3(BJ)": 3.65, "ωB97M-V": 3.51, "spread": "0.42 eV (11%)"}, "the_same_with_the_product_settled_to_a_lower_form_which_the_rates_do_not_use_eV": {"r²SCAN+rVV10": 2.72, "rev-vdW-DF2": 3.04, "optB88-vdW": 3.13, "HSE06-D3(BJ)": 2.62, "ωB97M-V": 2.64, "spread": "0.51 eV (19%)"}, "desorption_barrier_of_the_by_product_eV": {"r²SCAN+rVV10": 3.89, "rev-vdW-DF2": 3.82, "optB88-vdW": 3.94, "HSE06-D3(BJ)": 3.64, "ωB97M-V": 3.35, "spread": "0.59 eV (15%)"}, "vibrations": "calculated and estimated", "log10_prefactor_per_second_at_250_C": 12.9, "notes_on_the_results": {"doubts": ["By r²SCAN+rVV10 at 250 °C its product mostly falls back, so its rate rests on the assumed further step, and would be higher if that is quicker.", "Its saddle is very loose, or another motion's."]}}, "log10_rate_of_the_fastest_reaction_per_site_per_second": {"r²SCAN+rVV10": [-10.3, -10.3, -10.3], "rev-vdW-DF2": [-11.1, -11.0, -11.0], "optB88-vdW": [-11.2, -11.1, -11.1], "HSE06-D3(BJ)": [-11.8, -11.3, -11.2], "ωB97M-V": [-13.6, -12.8, -12.5], "spread": [3.3, 2.5, 2.2]}, "other_reactions": [{"equation": "Ru(EtCp)* + H₂ → RuH(EtCp)* + H*, with that H on an atom that held the fragment", "doubts": ["Some of these results are doubtful; see the notes after them."], "r²SCAN+rVV10": {"top_eV": 0.44, "reaction_energy_eV": 0.41}, "notes_on_the_results": {"doubts": ["At 250 °C its product mostly falls back.", "Its product is only a shoulder just past the saddle, and no settled form of it was found."]}}]}}, "comparison": {"about": "These are calculated steps on ideal slabs, and no forecast of whether or where a film grows, even where the methods agree. A rule that we built on such steps called 22 of 50 published cases of selective deposition rightly (44%), where always saying “no selectivity” gets 25. What follows comes from the same states as the rates above. The precursor's uptake is how often an empty site gains it for at least a second. Where the bound molecule stays that long, every collision is assumed to count, less any that a calculated saddle before that state turns back. Otherwise it's the collisions times the chance of its likeliest reaction that leaves its central atom there. It has a range where a product can fall back or carry that atom off, or where the whole molecule, if it ignored its neighbours, would fill most sites but leaves within a second, as the further step that uses that state up takes a second or no time. Where r²SCAN+rVV10 has a by-product leave within that second, its calculated exit is the further step, and gives no range.", "log10_of_the_precursor's_uptake_on_oxidised Ru_over_that_on_SiO₂": {"r²SCAN+rVV10": ["-2.1 to 7.8", "5.1 to 7.1", 4.3], "rev-vdW-DF2": ["-4.3 to 9.5", 4.7, 4.0], "optB88-vdW": ["-0.5 to 3.8", 3.6, 2.9], "spread": [5.7, 3.5, 1.4]}, "at_250_C": "By r²SCAN+rVV10, on oxidised Ru the precursor is taken up by reacting (O–H* + Ru(EtCp)(dmpd) → O–Ru(EtCp)* + Hdmpd), at about 10^2 s⁻¹, or at about 10^4 s⁻¹ if the whole molecule, which fills most sites but leaves within a second, is used up at once. On SiO₂ the precursor is taken up by reacting (O–H* + Ru(EtCp)(dmpd) → O–Ru(EtCp)* + Hdmpd), at very roughly 10^-3 s⁻¹. On SiO₂ the top is approximate, so the rate is rough. Its calculated uptake is at least tenfold faster on oxidised Ru by all 3 methods."}, "run_times": {"about": "Measured hours of all the calculations that this pair draws on, most of which other records share. A card is a GPU.", "programs": ["dft", "dft", "PET-MAD-S 1.6.0", "PET-OMat-S 1.0.0", "dft-python", "simple-dftd3 1.7"], "r²SCAN+rVV10": {"core_hours": 7689.73, "card_hours": 1.03}, "rev-vdW-DF2": {"core_hours": 234.37}, "optB88-vdW": {"core_hours": 279.17}, "HSE06-D3(BJ)": {"core_hours": 38.29, "card_hours": 0.1}, "ωB97M-V": {"core_hours": 86.62, "card_hours": 0.32}, "searches, and other runs": {"core_hours": 2126.57, "card_hours": 0.22}}}